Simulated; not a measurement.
{"formula": "Cs2GeTe2S", "space_group": "C2/m", "property": "relaxed structure and formation energy", "method": {"name": "r²SCAN+rVV10", "program": "dft"}, "notes": ["The values with spin–orbit coupling rest on a further run, with no atom moved. All the others leave it out.", "The hull is built from a list of measured and predicted phases of these elements, in the same method. Most of those were relaxed by a learned potential and then loosely by DFT, which in a few left the potential's cell as it was.", "A label such as Cs1 counts that element's sites, in the structure's order.", "The formation energy is relative to bcc Cs, diamond Ge, trigonal Te and orthorhombic S₈.", "Our list of phases has no other structure of this formula, so none was compared.", "The gap in r²SCAN+rVV10 is typically 20 to 30% too narrow, by our tests.", "With spin–orbit coupling a gap in r²SCAN+rVV10 is usually too narrow, so it needn't be nearer the real one than the gap without."], "values": {"formation_energy_eV_per_atom": -0.915, "energy_above_hull_meV_per_atom": 17, "cohesive_energy_eV_per_atom": 3.2, "band_gap_eV": 1.72, "gap_is_direct": true, "least_direct_gap_eV": 1.72, "density_g_per_cm3": 4.22, "volume_Å3_per_atom": 41.02, "magnetic_order": "none", "formation_energy_with_spin_orbit_eV_per_atom": -0.914, "band_gap_with_spin_orbit_eV": 1.62, "least_direct_gap_with_spin_orbit_eV": 1.62, "dimensions_of_bonding": 3, "is_polar": false, "nearest_neighbours_Å": {"Ge–S": 2.31, "Ge–Te": 2.52, "Cs–Te": 3.7}, "neighbours": {"Cs1": "5 Te at 3.70 to 3.88 Å and 2 S at 3.72 Å [distorted CsTe₅S₂ pentagonal bipyramid]", "Cs2": "5 Te at 3.85 to 3.94 Å and 2 S at 3.92 Å", "Ge": "2 S at 2.31 Å and 2 Te at 2.52 Å [GeS₂Te₂ tetrahedron, angles 94 to 117°]", "Te1": "1 Ge at 2.52 Å and 5 Cs at 3.70 to 3.87 Å", "Te2": "1 Ge at 2.52 Å and 5 Cs at 3.84 to 3.94 Å", "S": "2 Ge at 2.31 Å (86° apart) and 4 Cs (2 at 3.72 and 2 at 3.92 Å)"}, "shortest_distances_of_other_pairs_Å": {"Ge–Ge": 3.16}, "lowest_mixture_of_other_formulas": [{"formula": "Cs2GeTe4", "space_group": "Pnma", "share_of_atoms": 0.389, "formation_energy_eV_per_atom": -0.727, "structure_is_from": "the Materials Project"}, {"formula": "Cs2GeS3", "space_group": "C2/m", "share_of_atoms": 0.333, "formation_energy_eV_per_atom": -1.163, "structure_is_by_analogy": true}, {"formula": "Cs3GeTe3", "space_group": "C2/c", "share_of_atoms": 0.259, "formation_energy_eV_per_atom": -1.011, "structure_is_from": "the Materials Project"}, {"formula": "Ge", "share_of_atoms": 0.018}], "energy_above_that_mixture_meV_per_atom": 17}, "structure": {"cell": {"a": 14.977, "b": 7.593, "c": 10.873, "beta": 127.23}, "sites": [["Cs", "4i", 0.0823, 0, 0.3359], ["Cs", "4i", 0.2708, 0, 0.1615], ["Ge", "4i", 0.3934, 0, 0.8248], ["Te", "4i", 0.1994, 0, 0.7556], ["Te", "4i", 0.408, 0, 0.6056], ["S", "4g", 0, 0.2777, 0]], "relaxed_in": "r²SCAN+rVV10", "before_relaxation": {"source": "a calculated one from the Open Quantum Materials Database", "space_group": "C2/m", "cell": {"a": 15.598, "b": 7.802, "c": 11.128, "beta": 126.77}, "sites": [["Cs", "4i", 0.083, 0, 0.3556], ["Cs", "4i", 0.2996, 0, 0.1808], ["Ge", "4i", 0.3932, 0, 0.8328], ["Te", "4i", 0.2077, 0, 0.7754], ["Te", "4i", 0.3945, 0, 0.604], ["S", "4g", 0, 0.2834, 0]]}}, "notes_on_the_results": {"notes": ["DFT reaches this structure both by itself and after a learned potential has taken the relaxation's first steps. No distortion of lower symmetry was looked for, except any that an order of spins or orbitals brings, so the crystal may be unstable against one.", "Through its 2 Te and 2 S, Ge shares an edge with 1 Ge. That count leaves out Cs.", "No moments survive from a start with parallel spins.", "The band gap is direct, at the zone-boundary point k = (1, 0, −0.5). Here k is in the reciprocal axes of the conventional cell."], "on_the_method": {"known_error": "On compounds with a large volume per atom in our tests, it missed measured formation enthalpies by 0.06 eV per atom and volumes by 1.7% on average. Its competing phases and elements may have used any of our builds. Put on one zero, their energies agreed within 0.13 meV per atom in nine of ten, but about one magnetic run in fifty ended in another state."}}, "run_times": {"relaxation_and_ground_state": ["The learned potential PET-MAD, first guess at the structure, which DFT may not use (12 atoms): 18 s on 4 vCPUs (AMD EPYC).", "r²SCAN+rVV10 single point, 3 runs (12 atoms): from 11 s (16 k-points) to 32 s (18 k-points, spin-polarised) on 4 vCPUs (Intel Xeon), summing to 74 s.", "r²SCAN+rVV10 relaxation, 3 runs (12 atoms): from 9 s (18 k-points, 8 steps) to 17 s (96 k-points, 2 steps) on 16 vCPUs, summing to 41 s.", "r²SCAN+rVV10 single point with band energies, 2 runs (12 atoms, 24 k-points): 11 s (bands at 65 k-points) and 13 s (bands at 33 k-points) on 16 vCPUs.", "r²SCAN+rVV10 single point with band energies (12 atoms, 24 k-points, bands at 11 k-points): 26 s on 4 vCPUs (Intel Xeon).", "r²SCAN+rVV10+SOC single point with band energies, 2 runs (12 atoms, 16 k-points): 17 s (bands at 11 k-points) and 29 s (with a search for the band edges over many further k-points) on 16 vCPUs (Intel Xeon).", "Together these used 37 vCPU-minutes."]}}